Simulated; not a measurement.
{"subject": "A step of wet etching: the Ge–Ge bond of GeHF₂–GeH₃, attacked in water by HO₂⁻, as an oxidant, with 3 further water molecules", "context": "The cluster is a free molecule that stands for one site of germanium, with no lattice to hold it. The etchant is met in the SC-1 clean. Clusters and etchants are crossed systematically, so this needn't be a workable etch, and one step's rate isn't a film's etch rate.", "cluster_smiles": "[F][GeH:1]([F])[GeH3:2]", "etchant_smiles": "[O-:3][OH:4]", "numbered_atoms": "1 is the centre, 2 leaves it, and 3 or an atom like it attacks, and parts from 4. Protons on N, O, S and halogens are free to move, so the names are of the starting forms.", "total_charge": -1, "method": {"search": "A learned potential (OrbMol-v2), with a correction for the solvent that we fitted to DFT, searched at random for the complexes, intermediates and saddles, with protons passing directly or by way of the other molecules. It kept only paths on which the named etchant breaks the named bond, though a water may bind the centre too, and which leave the cluster's other bonds whole. So an attack by another of the molecules, on another bond or on a capping group may be faster. Most of that search ran on a quicker network that we taught to copy the potential, which then refined the lowest. All structures are closed shells, so no path by way of radicals, or of the solid's own electrons and holes, was searched.", "structures_and_vibrations": "B3LYP-D4 in PySCF, in a C-PCM continuum of water with SMD's radii (but at least 2 Å for metals), then converged the lowest candidates, followed each saddle downhill to both its ends by relaxations in short steps, and gave the vibrations, by differences of its forces. Its basis is def2-SVP on H to F, and def2-TZVP on heavier atoms without the main groups' f functions, with diffuse functions on N, chalcogens and halogens. Every structure, vibration and energy here is from DFT or beyond. ", "energies": "Final energies are single points by PySCF, in the def2-TZVPD basis with density fitting, in SMD's continuum of water at 25 °C, with SMD18's radii for Br and I and at least 2 Å for each metal. Elements past Kr have def2's scalar-relativistic core potentials, and there is no other relativity, no spin–orbit coupling and no counterpoise correction. The second continuum is C-PCM, with 1.2 times the van der Waals radii (1.32 Å for H, and at least 2.4 Å for metals) and no surface tensions. The values in a vacuum are on the same structures. There most ions with two or more negative charges don't bind their last electrons, which only the basis holds in. CCSD(T) is a composite estimate of its basis limit in a vacuum, with ωB97M-V's solvation energy added: Hartree–Fock in quadruple zeta, MP2's correlation extrapolated from triple and quadruple zeta (both by PySCF), and Psi4's DLPNO-CCSD(T) less its local MP2 in triple zeta, with its normal cut-offs, but for a tight one on pairs and looser ones on triples. The bases are jun-cc-pV(n+d)Z for H, B to F and Al to Cl, cc-pwCVnZ for the d block, and aug-cc-pwCVnZ less its highest diffuse shell for the heavier p block, with core potentials from Cu on. The d block's outer cores and the heavier p block's d shells are correlated, and other cores are frozen. On 14 small reactions of ours, the local approximation was 0.014 eV (0.6% of their mean size) from canonical CCSD(T) on average, and at most 0.04 eV (3%), and bound every complex a little too weakly.", "charges_and_bond_orders": "Charges, Wiberg's bond orders (both in intrinsic atomic orbitals) and frontier levels are ωB97M-V's in SMD. Atoms are numbered by their lines in that point's own structure, and angles are in degrees.", "free_energies": "A free energy adds to each method's energy the zero-point and thermal terms of a rigid rotor and harmonic oscillator, with Grimme's free-rotor entropy for soft modes, at 1 mol/L. Each state is the lowest arrangement that was found for it, with no symmetry number or entropy of conformers, so values are for one bond. Changes of conformer and of hydrogen bonds, the moves of protons away from an intermediate's centre or within the reactants' and products' complexes, and a metal's uptake of water are all taken to be fast.", "barriers_and_rates": "The barrier is the largest rise in free energy along the path, from the separate reactants, their complex, or any intermediate that is reached before that rise's top. B3LYP-D4, with estimated thermal terms, judges which minima off the path are so reached. But where such a minimum seemed deep enough to raise the barrier, and its way in lay within about 30 kJ/mol of that top, ωB97M-V at 25 °C settles it for all methods. Every method's barrier is along the path that is lowest by ωB97M-V, which needn't be its own lowest. Rates are Eyring's, with no tunnelling or recrossing. The continuum is that of pure water at 25 °C at every temperature, which is a rough stand-in for a hot or concentrated bath, and its own entropy is counted in the energy. Bringing molecules together costs a gas's entropy here, so a barrier from the separate reactants probably grows too fast with temperature, by roughly 15 kJ/mol in 100 K, and these rates give no reliable activation energy."}, "known_errors": "These calculations missed their check against measurements, in every method. On 31 measured rates of molecules in water, ωB97M-V's barriers are 13 kJ/mol (17%) off on average, which is over a hundredfold in rate. It orders 49 of 53 clearly different pairs of molecules' rates rightly, but its differences are about as far off as the measured ones are large. Against 19 etch rates of Si, Ge and their compounds, each taken as one site's barrier, it's 27 kJ/mol (30%) off, and orders only 16 of 21 clear pairs rightly, so it doesn't predict selectivities. Its 22 activation energies are 30 kJ/mol (51%) too low on average. No molecule tested an oxidation, fluoride's attack on Si, or any bond of Si or Ge but Si–O, and nothing tested HfO₂, ZrO₂, a low-k film or any III–V compound but AlN. For bonds of Ge, ωB97M-V rightly makes SiGe slower than Si in TMAH, but with a barrier 40 kJ/mol (46%) too high. That of Ge in H₂O₂ is 57 (83%) too high, which wrongly makes it slower than Si there, though it really etches far faster. In our oxidations by peroxides, ωB97M-V is on average 14 kJ/mol (about 12% of the barrier) above CCSD(T) at 100 highest saddles whose O–O is over 1.7 Å, by up to 49, but on average level with it at 292 shorter ones. So a barrier with a long O–O is probably too high, and its choice between two mechanisms with unlike O–O lengths is unreliable. The products' complex is the lowest oxidised form that was found, which may lie further steps beyond the last saddle. In our own tests, three new searches in place of the one, with an earlier and less thorough way of following them up, moved 102 barriers by 4 kJ/mol (6%) on average, 13 of them by over 10, and by at most 26. Converging and vibrating the structures again in a triple-zeta basis on every atom moved 21 smaller cases' barriers by 1.2 kJ/mol (1.4%) on average, and by at most 4. The forces leave out the grid's response. Adding it, on a finer grid, moved 34 structures' free energies by 0.3 kJ/mol on average (0.4% of a typical barrier), and by at most 3.", "separate_reactants": {"about": "The zero of every level is the cluster alone at 1 mol/L, and the etchant together with its waters at 1 mol/L, each in the continuum. The etchant's waters are arranged as in a further search, for forms with fewer hydrogen bonds, whose softer vibrations lower the free energy. ", "cluster": {"centre": "Ge2", "centre's_charge": 1.17, "centre's_neighbours": [{"atoms": "Ge2–Ge4", "group": "GeH₃, which leaves", "length_ang": 2.443, "bond_order": 0.94, "charge": 0.31}, {"atoms": "Ge2–F1", "group": "F", "length_ang": 1.795, "bond_order": 0.61, "charge": -0.6, "hydrogen_bonds_accepted": 0, "angle_from_the_leaving_atom": 109}, {"atoms": "Ge2–F3", "group": "F", "length_ang": 1.794, "bond_order": 0.61, "charge": -0.6, "hydrogen_bonds_accepted": 0, "angle_from_the_leaving_atom": 109}, {"atoms": "Ge2–H5", "group": "H", "length_ang": 1.536, "bond_order": 0.91, "charge": -0.09, "angle_from_the_leaving_atom": 128}], "highest_filled_eV": -10.334, "lowest_empty_eV": 1.119}, "etchant_with_its_waters": {"molecules": "HO₂⁻ + 3 H₂O", "highest_filled_eV": -8.871, "imaginary_modes_counted_as_real_per_cm": ["54i"]}}, "mechanism": "oxidation in several steps", "lowest_path_found": [{"point": "the reactants' complex", "molecules": "Ge₂H₄F₂ + HO₂⁻ + 3 H₂O", "free_energy_at_25_C_kJ_per_mol": {"ωB97M-V": 33.9, "PBE0-D3(BJ)": 33.7, "r²SCAN-D4": 31.7, "LC-ωPBE-D3(BJ)": 37.6}, "energy_without_thermal_terms_by_ωB97M-V_kJ_per_mol": -27.5, "centre": "Ge2", "centre's_charge": 1.15, "centre's_neighbours": [{"atoms": "Ge2–Ge4", "group": "GeH₃, which leaves", "length_ang": 2.444, "bond_order": 0.94, "charge": 0.31}, {"atoms": "Ge2–F1", "group": "F", "length_ang": 1.801, "bond_order": 0.6, "charge": -0.57, "hydrogen_bonds_accepted": 1, "angle_from_the_leaving_atom": 110}, {"atoms": "Ge2–F3", "group": "F", "length_ang": 1.803, "bond_order": 0.59, "charge": -0.57, "hydrogen_bonds_accepted": 1, "angle_from_the_leaving_atom": 110}, {"atoms": "Ge2–H10", "group": "H", "length_ang": 1.535, "bond_order": 0.92, "charge": -0.07, "angle_from_the_leaving_atom": 128}]}, {"point": "held point 1", "what": "No lower saddle was found for this part, in which Ge2–O5 forms. In its place this is the structure relaxed with Ge2–O5 held apart, from which DFT falls to the bonded side when it's let go.", "force_left_on_that_bond_eV_per_ang": 0.09, "free_energy_at_25_C_kJ_per_mol": {"ωB97M-V": 32.1, "PBE0-D3(BJ)": 33.9, "r²SCAN-D4": 30.9, "LC-ωPBE-D3(BJ)": 34.4}, "energy_without_thermal_terms_by_ωB97M-V_kJ_per_mol": -27.3, "note": "By ωB97M-V, with the thermal terms, it lies under a neighbouring minimum, and so is no barrier from that side.", "centre": "Ge2", "centre's_charge": 1.14, "centre's_neighbours": [{"atoms": "Ge2–Ge4", "group": "GeH₃, which leaves", "length_ang": 2.443, "bond_order": 0.94, "charge": 0.3}, {"atoms": "Ge2–F1", "group": "F", "length_ang": 1.798, "bond_order": 0.61, "charge": -0.59, "hydrogen_bonds_accepted": 0, "angle_from_the_leaving_atom": 108}, {"atoms": "Ge2–F3", "group": "F", "length_ang": 1.803, "bond_order": 0.6, "charge": -0.58, "hydrogen_bonds_accepted": 1, "angle_from_the_leaving_atom": 109}, {"atoms": "Ge2–O5", "group": "O(O)", "length_ang": 3.457, "bond_order": 0, "charge": -0.55, "hydrogen_bonds_accepted": 3, "angle_from_the_leaving_atom": 80}, {"atoms": "Ge2–H10", "group": "H", "length_ang": 1.535, "bond_order": 0.91, "charge": -0.09, "angle_from_the_leaving_atom": 130}]}, {"point": "intermediate 1", "what": "an adduct", "molecules": "Ge₂H₅O₂F₂⁻ + 3 H₂O", "free_energy_at_25_C_kJ_per_mol": {"ωB97M-V": -16.2, "PBE0-D3(BJ)": -10.1, "r²SCAN-D4": -20.6, "LC-ωPBE-D3(BJ)": -8.8}, "energy_without_thermal_terms_by_ωB97M-V_kJ_per_mol": -94.5, "centre": "Ge2", "centre's_charge": 1.05, "centre's_neighbours": [{"atoms": "Ge2–Ge4", "group": "GeH₃, which leaves", "length_ang": 2.431, "bond_order": 0.94, "charge": 0.28}, {"atoms": "Ge2–F1", "group": "F", "length_ang": 1.913, "bond_order": 0.44, "charge": -0.64, "hydrogen_bonds_accepted": 1, "angle_from_the_leaving_atom": 99}, {"atoms": "Ge2–F3", "group": "F", "length_ang": 2.033, "bond_order": 0.34, "charge": -0.64, "hydrogen_bonds_accepted": 2, "angle_from_the_leaving_atom": 91}, {"atoms": "Ge2–O5", "group": "O(O)", "length_ang": 1.888, "bond_order": 0.63, "charge": -0.5, "hydrogen_bonds_accepted": 1, "angle_from_the_leaving_atom": 115}, {"atoms": "Ge2–H10", "group": "H", "length_ang": 1.532, "bond_order": 0.91, "charge": -0.1, "angle_from_the_leaving_atom": 130}]}, {"point": "saddle 1", "what": "Between the two ends of its descents, Ge4–O5 forms, Ge2–Ge4 breaks, O5–O6 breaks and H18 moves from O8 to O6.", "unstable_mode_per_cm": "504i", "that_mode_mostly_changes": ["O5–O6", "Ge4–O5"], "free_energy_at_25_C_kJ_per_mol": {"ωB97M-V": 73.7, "PBE0-D3(BJ)": 56.0, "r²SCAN-D4": 12.6, "LC-ωPBE-D3(BJ)": 104.1}, "energy_without_thermal_terms_by_ωB97M-V_kJ_per_mol": 3.6, "centre": "Ge2", "centre's_charge": 1.28, "centre's_neighbours": [{"atoms": "Ge2–Ge4", "group": "GeH₃(O), which leaves", "length_ang": 2.599, "bond_order": 0.59, "charge": 0.27}, {"atoms": "Ge2–F1", "group": "F", "length_ang": 1.867, "bond_order": 0.49, "charge": -0.6, "hydrogen_bonds_accepted": 2, "angle_from_the_leaving_atom": 155}, {"atoms": "Ge2–F3", "group": "F", "length_ang": 1.823, "bond_order": 0.54, "charge": -0.59, "hydrogen_bonds_accepted": 1, "angle_from_the_leaving_atom": 93}, {"atoms": "Ge2–O5", "group": "O(Ge)(O)", "length_ang": 1.819, "bond_order": 0.73, "charge": -0.57, "hydrogen_bonds_accepted": 0, "angle_from_the_leaving_atom": 65}, {"atoms": "Ge2–H10", "group": "H", "length_ang": 1.539, "bond_order": 0.86, "charge": -0.11, "angle_from_the_leaving_atom": 108}], "other_changing_bonds": [{"atoms": "Ge4–O5", "length_ang": 2.47, "bond_order": 0.25}, {"atoms": "O5–O6", "length_ang": 1.747, "bond_order": 0.66}]}, {"point": "the products' complex", "molecules": "Ge₂H₅O₂F₂⁻ + 3 H₂O", "free_energy_at_25_C_kJ_per_mol": {"ωB97M-V": -412.6, "PBE0-D3(BJ)": -391.9, "r²SCAN-D4": -409.4, "LC-ωPBE-D3(BJ)": -406.6}, "energy_without_thermal_terms_by_ωB97M-V_kJ_per_mol": -494.8, "centre": "Ge2", "centre's_charge": 1.52, "centre's_neighbours": [{"atoms": "Ge2–Ge4", "group": "GeH₃(O), which leaves", "length_ang": 3.215, "bond_order": 0, "charge": 0.82}, {"atoms": "Ge2–F1", "group": "F", "length_ang": 1.904, "bond_order": 0.44, "charge": -0.67, "hydrogen_bonds_accepted": 0}, {"atoms": "Ge2–F3", "group": "F", "length_ang": 1.906, "bond_order": 0.43, "charge": -0.64, "hydrogen_bonds_accepted": 1}, {"atoms": "Ge2–O5", "group": "O(Ge)", "length_ang": 1.799, "bond_order": 0.72, "charge": -0.92, "hydrogen_bonds_accepted": 1}, {"atoms": "Ge2–O7", "group": "OH", "length_ang": 1.817, "bond_order": 0.7, "charge": -0.85, "hydrogen_bonds_accepted": 1}, {"atoms": "Ge2–H10", "group": "H", "length_ang": 1.527, "bond_order": 0.86, "charge": -0.13}]}], "barrier": {"at_25_C_kJ_per_mol": {"ωB97M-V": 99.3, "PBE0-D3(BJ)": 79.3, "r²SCAN-D4": 60.2, "LC-ωPBE-D3(BJ)": 126.5, "ωB97M-V in C-PCM": 100.4}, "range_over_the_methods_kJ_per_mol": 66.3, "that_range_as_percent_of_ωB97M-V's_barrier": 67, "by_ωB97M-V_it_runs": "from intermediate 4, a side well that is reached more easily than that top, to saddle 1", "its_parts_by_ωB97M-V_kJ_per_mol": {"energy_in_a_vacuum": 90.5, "the_continuum": 17.7, "zero_point_energy": -9.7, "thermal_enthalpy": 0.7, "minus_T_times_entropy": 0.1}, "the_same_rise_by_the_structures'_B3LYP-D4_kJ_per_mol": 77.4}, "rates": [{"celsius": 25, "barrier_by_ωB97M-V_kJ_per_mol": 99.3, "log10_of_the_rate_per_second_with_1_mol_per_L_of_etchant": {"ωB97M-V": -4.6, "PBE0-D3(BJ)": -1.1, "r²SCAN-D4": 2.2, "LC-ωPBE-D3(BJ)": -9.4, "ωB97M-V in C-PCM": -4.8}, "log10_of_the_dilute_rate_constant_from_the_separate_reactants_by_ωB97M-V_L_per_mol_s": -0.1}, {"celsius": 80, "barrier_by_ωB97M-V_kJ_per_mol": 99.2, "log10_of_the_rate_per_second_with_1_mol_per_L_of_etchant": {"ωB97M-V": -1.8, "PBE0-D3(BJ)": 1.1, "r²SCAN-D4": 4.2, "LC-ωPBE-D3(BJ)": -5.8, "ωB97M-V in C-PCM": -2.0}}], "another_path": {"mechanism": "oxidation in several steps", "points": ["the reactants' complex", {"point": "held point 2", "what": "No lower saddle was found for this part, in which Ge4–O5 forms. In its place this is the structure relaxed with Ge4–O5 held apart, from which DFT falls to the bonded side when it's let go.", "force_left_on_that_bond_eV_per_ang": 0.02, "free_energy_at_25_C_kJ_per_mol": {"ωB97M-V": 47.6, "PBE0-D3(BJ)": 47.2, "r²SCAN-D4": 46.0, "LC-ωPBE-D3(BJ)": 50.5}, "energy_without_thermal_terms_by_ωB97M-V_kJ_per_mol": -13.2, "centre": "Ge2", "centre's_charge": 1.16, "centre's_neighbours": [{"atoms": "Ge2–Ge4", "group": "GeH₃, which leaves", "length_ang": 2.445, "bond_order": 0.93, "charge": 0.3}, {"atoms": "Ge2–F1", "group": "F", "length_ang": 1.797, "bond_order": 0.61, "charge": -0.6, "hydrogen_bonds_accepted": 0, "angle_from_the_leaving_atom": 109}, {"atoms": "Ge2–F3", "group": "F", "length_ang": 1.797, "bond_order": 0.61, "charge": -0.6, "hydrogen_bonds_accepted": 0, "angle_from_the_leaving_atom": 109}, {"atoms": "Ge2–H10", "group": "H", "length_ang": 1.537, "bond_order": 0.91, "charge": -0.09, "angle_from_the_leaving_atom": 128}], "other_changing_bonds": [{"atoms": "Ge4–O5", "length_ang": 3.459, "bond_order": 0}], "other_imaginary_modes_counted_as_real_per_cm": ["19i"]}, {"point": "intermediate 2", "what": "an intermediate with the bond whole", "molecules": "Ge₂H₅O₂F₂⁻ + 3 H₂O", "free_energy_at_25_C_kJ_per_mol": {"ωB97M-V": 38.1, "PBE0-D3(BJ)": 39.9, "r²SCAN-D4": 37.9, "LC-ωPBE-D3(BJ)": 52.4}, "energy_without_thermal_terms_by_ωB97M-V_kJ_per_mol": -22.3, "centre": "Ge2", "centre's_charge": 0.88, "centre's_neighbours": [{"atoms": "Ge2–Ge4", "group": "GeH₃(O), which leaves", "length_ang": 2.717, "bond_order": 0.6, "charge": 0.54}, {"atoms": "Ge2–F1", "group": "F", "length_ang": 1.849, "bond_order": 0.57, "charge": -0.64, "hydrogen_bonds_accepted": 0, "angle_from_the_leaving_atom": 112}, {"atoms": "Ge2–F3", "group": "F", "length_ang": 1.848, "bond_order": 0.57, "charge": -0.64, "hydrogen_bonds_accepted": 0, "angle_from_the_leaving_atom": 113}, {"atoms": "Ge2–H10", "group": "H", "length_ang": 1.58, "bond_order": 0.9, "charge": -0.15, "angle_from_the_leaving_atom": 135}], "imaginary_modes_counted_as_real_per_cm": ["37i", "7i", "3i"]}, {"point": "held point 3", "what": "No clearly lower saddle was found for this part, in which Ge2–Ge4 breaks. So B3LYP-D4 held that bond at a series of lengths, and relaxed each structure from its neighbour, starting from an arrangement that the learned potential had searched for. All of that scan lies under a minimum with the bond whole, in another arrangement, so this is that minimum, with the bond held. Any barrier between the two arrangements isn't counted.", "scan's_lengths_ang": [2.73, 2.85, 3.0, 3.16], "scan's_B3LYP-D4_energies_above_a_minimum_with_the_bond_whole_kJ_per_mol": [-7.8, -9.8, -11.3, -12.4], "free_energy_at_25_C_kJ_per_mol": {"ωB97M-V": 39.2, "PBE0-D3(BJ)": 41.1, "r²SCAN-D4": 39.1, "LC-ωPBE-D3(BJ)": 53.6}, "energy_without_thermal_terms_by_ωB97M-V_kJ_per_mol": -22.3, "centre": "Ge2", "centre's_charge": 0.88, "centre's_neighbours": [{"atoms": "Ge2–Ge4", "group": "GeH₃(O), which leaves", "length_ang": 2.717, "bond_order": 0.6, "charge": 0.54}, {"atoms": "Ge2–F1", "group": "F", "length_ang": 1.849, "bond_order": 0.57, "charge": -0.64, "hydrogen_bonds_accepted": 0, "angle_from_the_leaving_atom": 112}, {"atoms": "Ge2–F3", "group": "F", "length_ang": 1.848, "bond_order": 0.57, "charge": -0.64, "hydrogen_bonds_accepted": 0, "angle_from_the_leaving_atom": 113}, {"atoms": "Ge2–H10", "group": "H", "length_ang": 1.58, "bond_order": 0.9, "charge": -0.15, "angle_from_the_leaving_atom": 135}], "other_imaginary_modes_counted_as_real_per_cm": ["37i", "7i", "3i"]}, {"point": "intermediate 3", "what": "an intermediate with the bond broken and nothing in its place", "molecules": "GeHF₂⁻ + GeH₄O₂ + 3 H₂O", "free_energy_at_25_C_kJ_per_mol": {"ωB97M-V": 25.4, "PBE0-D3(BJ)": 42.8, "r²SCAN-D4": 36.1, "LC-ωPBE-D3(BJ)": 56.8}, "energy_without_thermal_terms_by_ωB97M-V_kJ_per_mol": -50.4, "centre": "Ge2", "centre's_charge": 0.57, "centre's_neighbours": [{"atoms": "Ge2–Ge4", "group": "GeH₃(O), which leaves", "length_ang": 4.503, "bond_order": 0, "charge": 0.82}, {"atoms": "Ge2–F1", "group": "F", "length_ang": 1.91, "bond_order": 0.53, "charge": -0.62, "hydrogen_bonds_accepted": 1, "angle_from_the_leaving_atom": 69}, {"atoms": "Ge2–F3", "group": "F", "length_ang": 1.944, "bond_order": 0.49, "charge": -0.58, "hydrogen_bonds_accepted": 2, "angle_from_the_leaving_atom": 68}, {"atoms": "Ge2–H10", "group": "H", "length_ang": 1.624, "bond_order": 0.93, "charge": -0.19, "angle_from_the_leaving_atom": 149}]}, {"point": "saddle 2", "what": "Between the two ends of its descents, Ge2–O5 forms, O5–O6 breaks and H18 moves from O8 to O6.", "unstable_mode_per_cm": "461i", "that_mode_mostly_changes": ["O5–O6", "Ge2–O5"], "free_energy_at_25_C_kJ_per_mol": {"ωB97M-V": 86.0, "PBE0-D3(BJ)": 80.8, "r²SCAN-D4": 46.3, "LC-ωPBE-D3(BJ)": 127.7}, "energy_without_thermal_terms_by_ωB97M-V_kJ_per_mol": 14.3, "centre": "Ge2", "centre's_charge": 0.74, "centre's_neighbours": [{"atoms": "Ge2–Ge4", "group": "GeH₃(O), which leaves", "length_ang": 3.247, "bond_order": 0.13, "charge": 0.76}, {"atoms": "Ge2–F1", "group": "F", "length_ang": 1.903, "bond_order": 0.49, "charge": -0.67, "hydrogen_bonds_accepted": 0, "angle_from_the_leaving_atom": 135}, {"atoms": "Ge2–F3", "group": "F", "length_ang": 1.891, "bond_order": 0.51, "charge": -0.61, "hydrogen_bonds_accepted": 1, "angle_from_the_leaving_atom": 104}, {"atoms": "Ge2–O5", "group": "O(Ge)(O)", "length_ang": 2.234, "bond_order": 0.38, "charge": -0.52, "hydrogen_bonds_accepted": 0, "angle_from_the_leaving_atom": 34}, {"atoms": "Ge2–H10", "group": "H", "length_ang": 1.598, "bond_order": 0.88, "charge": -0.19, "angle_from_the_leaving_atom": 125}], "other_changing_bonds": [{"atoms": "O5–O6", "length_ang": 1.652, "bond_order": 0.78}]}, "the products' complex"], "barrier_at_25_C_kJ_per_mol": {"ωB97M-V": 111.5, "PBE0-D3(BJ)": 104.1, "r²SCAN-D4": 75.6, "LC-ωPBE-D3(BJ)": 150.0, "ωB97M-V in C-PCM": 108.9}}, "other_minima": [{"point": "intermediate 4", "what": "an adduct", "molecules": "Ge₂H₅OF₂⁻ + H₂O₂ + 2 H₂O", "free_energy_at_25_C_kJ_per_mol": {"ωB97M-V": -25.5, "PBE0-D3(BJ)": -23.3, "r²SCAN-D4": -29.3, "LC-ωPBE-D3(BJ)": -22.3}, "energy_without_thermal_terms_by_ωB97M-V_kJ_per_mol": -104.6, "centre": "Ge2", "centre's_charge": 1.11, "centre's_neighbours": [{"atoms": "Ge2–Ge4", "group": "GeH₃, which leaves", "length_ang": 2.433, "bond_order": 0.93, "charge": 0.23}, {"atoms": "Ge2–F1", "group": "F", "length_ang": 1.909, "bond_order": 0.44, "charge": -0.69, "hydrogen_bonds_accepted": 0, "angle_from_the_leaving_atom": 96}, {"atoms": "Ge2–F3", "group": "F", "length_ang": 2.032, "bond_order": 0.34, "charge": -0.66, "hydrogen_bonds_accepted": 1, "angle_from_the_leaving_atom": 88}, {"atoms": "Ge2–O9", "group": "OH", "length_ang": 1.832, "bond_order": 0.7, "charge": -0.86, "hydrogen_bonds_accepted": 1, "angle_from_the_leaving_atom": 115}, {"atoms": "Ge2–H10", "group": "H", "length_ang": 1.537, "bond_order": 0.9, "charge": -0.12, "angle_from_the_leaving_atom": 129}]}], "ways_into_side_wells": [{"from": "the reactants' complex", "to": "intermediate 4", "point": "held point 4", "what": "No lower saddle was found for this part, in which Ge2–O8 forms and H17 moves from O8 to O5. In its place this is the structure relaxed with Ge2–O8 held apart, from which DFT falls to the bonded side when it's let go.", "force_left_on_that_bond_eV_per_ang": 0.08, "free_energy_at_25_C_kJ_per_mol": {"ωB97M-V": 38.3, "PBE0-D3(BJ)": 38.5, "r²SCAN-D4": 36.8, "LC-ωPBE-D3(BJ)": 40.7}, "energy_without_thermal_terms_by_ωB97M-V_kJ_per_mol": -23.8, "centre": "Ge2", "centre's_charge": 1.15, "centre's_neighbours": [{"atoms": "Ge2–Ge4", "group": "GeH₃, which leaves", "length_ang": 2.443, "bond_order": 0.94, "charge": 0.31}, {"atoms": "Ge2–F1", "group": "F", "length_ang": 1.803, "bond_order": 0.59, "charge": -0.58, "hydrogen_bonds_accepted": 1, "angle_from_the_leaving_atom": 109}, {"atoms": "Ge2–F3", "group": "F", "length_ang": 1.796, "bond_order": 0.61, "charge": -0.6, "hydrogen_bonds_accepted": 0, "angle_from_the_leaving_atom": 108}, {"atoms": "Ge2–O8", "group": "OH₂", "length_ang": 3.457, "bond_order": 0, "charge": -0.87, "hydrogen_bonds_accepted": 0, "angle_from_the_leaving_atom": 81}, {"atoms": "Ge2–H10", "group": "H", "length_ang": 1.534, "bond_order": 0.91, "charge": -0.08, "angle_from_the_leaving_atom": 129}]}], "net_reaction": {"about": "That bond's reaction with the neutral reagent, between separate molecules in the continuum with no explicit water, each at 1 mol/L but for water, which is pure. The path's own products may differ from these, as by taking up water. Against eight measured equilibria, ωB97M-V's net reactions are 28 kJ/mol (109%) too favourable for the four in which HF replaces a borate's OH, and 6 (47%) off on average for the rest.", "smiles": "OO + [F][GeH]([F])[GeH3] >> O + [F][GeH]([F])[O][GeH3]", "free_energy_at_25_C_kJ_per_mol": {"ωB97M-V": -366.8, "PBE0-D3(BJ)": -351.6, "r²SCAN-D4": -362.6, "LC-ωPBE-D3(BJ)": -366.9, "CCSD(T)": -376.0}, "energy_without_thermal_terms_by_ωB97M-V_kJ_per_mol": -381.5}, "other_saddles_or_held_points": {"about": "These are the structures' own B3LYP-D4 energies, with no thermal terms, above the reactants' complex. None is on the paths above.", "list": [{"between": ["the reactants' complex", "an adduct"], "is_a_saddle": false, "energy_kJ_per_mol": 5.0, "changing_bonds_ang": ["Ge–O 3.46"]}, {"between": ["intermediate 1", "an adduct"], "is_a_saddle": true, "energy_kJ_per_mol": 10.3, "changing_bonds_ang": ["O–H 1.05", "O–H 1.46", "O–H 1.12", "O–H 1.32"]}, {"between": ["an adduct", "an adduct"], "is_a_saddle": true, "energy_kJ_per_mol": 14.1, "changing_bonds_ang": ["Ge–O 2.59"]}, {"between": ["the products' complex", "an adduct"], "is_a_saddle": true, "energy_kJ_per_mol": 26.6, "changing_bonds_ang": ["Ge–Ge 2.58", "Ge–O 2.50", "O–O 1.69"]}, {"between": ["intermediate 3", "an adduct"], "is_a_saddle": true, "energy_kJ_per_mol": 37.0, "changing_bonds_ang": ["Ge–Ge 2.84", "Ge–O 2.61", "Ge–O 1.94"]}]}, "starts_in_the_search": 7598, "series": ["Ge–GeH₃, with H or F on the centre, in which what changes is the number of F groups on the centre", "GeHF₂–GeH₃ with each etchant"], "structures_ang": {"the separate cluster": ["F 1.686 1.665 -0.081", "Ge -0.024 1.128 0.013", "F -0.552 1.630 -1.627", "Ge -0.096 -1.309 0.166", "H -0.685 2.150 0.949", "H 0.650 -1.853 -1.060", "H 0.596 -1.698 1.478", "H -1.575 -1.714 0.162"], "the reactants' complex": ["F 2.862 0.256 -1.201", "Ge 2.707 0.000 0.574", "F 1.811 -1.564 0.529", "Ge 1.283 1.738 1.537", "O -1.187 -0.593 -0.634", "O -0.710 -1.978 -0.650", "O 0.276 0.603 -2.479", "O -3.468 -0.720 -1.934", "O -2.095 -0.240 1.797", "H 4.120 -0.417 1.004", "H 2.211 2.911 1.876", "H 0.652 1.131 2.796", "H 0.241 2.109 0.479", "H 0.175 -1.897 -0.246", "H -0.280 0.154 -1.770", "H 1.185 0.544 -2.143", "H -4.113 -1.077 -1.307", "H -2.599 -0.687 -1.420", "H -1.716 -0.364 0.867", "H -1.354 0.092 2.324"], "held point 1": ["F -3.741 -1.416 0.158", "Ge -2.106 -0.667 0.172", "F -2.605 1.018 0.572", "Ge -1.240 -0.727 -2.111", "O 1.140 0.393 0.710", "O 1.083 0.450 2.170", "O -0.176 2.554 -0.037", "O 1.268 -2.183 0.171", "O 3.654 0.948 0.152", "H -1.485 -1.188 1.475", "H 0.113 -0.015 -2.139", "H -1.121 -2.207 -2.494", "H -2.285 -0.006 -2.976", "H 0.188 0.121 2.362", "H -1.102 2.303 0.109", "H 0.335 1.731 0.237", "H 0.477 -2.582 0.561", "H 1.192 -1.200 0.380", "H 3.722 1.914 0.149", "H 2.689 0.759 0.377"], "intermediate 1": ["F -0.652 -1.409 -1.811", "Ge -0.885 -0.425 -0.187", "F -0.690 0.677 1.510", "Ge -2.779 -1.632 0.742", "O 0.807 -1.126 0.270", "O 1.045 -1.189 1.699", "O 2.489 0.862 -0.700", "O 1.325 0.025 -3.164", "O 0.946 2.711 0.785", "H -0.836 0.902 -0.952", "H -3.885 -0.624 1.100", "H -2.310 -2.357 2.015", "H -3.306 -2.652 -0.282", "H 1.757 0.413 -2.372", "H 2.027 0.077 -0.328", "H 2.033 1.608 -0.251", "H 0.612 -0.529 -2.786", "H 0.560 -0.392 2.019", "H 1.415 3.035 1.569", "H 0.327 2.025 1.124"], "saddle 1": ["F -0.720 -1.642 -1.327", "Ge 0.849 -0.638 -1.446", "F -0.132 0.804 -1.978", "Ge 2.776 0.825 -0.498", "O 1.174 -0.862 0.330", "O 0.225 -1.936 1.330", "O -1.632 1.774 0.281", "O -0.693 0.343 2.451", "O -3.141 -0.483 -0.533", "H 1.381 -1.397 -2.674", "H 3.999 0.058 0.040", "H 2.321 1.883 0.524", "H 3.220 1.573 -1.788", "H -0.412 -2.185 0.635", "H -1.022 1.594 -0.457", "H -1.248 1.295 1.055", "H -1.435 0.135 3.038", "H -0.399 -0.535 2.082", "H -2.355 -0.971 -0.845", "H -2.757 0.365 -0.219"], "the products' complex": ["F 0.490 -2.632 1.370", "Ge -0.725 -1.220 0.978", "F -1.887 0.260 0.672", "Ge 1.200 -2.118 -1.434", "O -0.020 -1.003 -0.663", "O 0.533 1.594 -1.416", "O 0.056 -0.220 2.279", "O -2.098 2.435 -0.861", "O 1.335 2.067 1.250", "H -1.928 -2.128 1.226", "H 0.633 -3.545 -1.451", "H 1.322 -1.540 -2.855", "H 2.531 -2.020 -0.674", "H 0.333 0.656 -1.181", "H 0.893 1.287 1.652", "H 0.753 -0.751 2.698", "H -2.127 3.210 -0.280", "H -0.343 2.031 -1.351", "H 1.123 1.978 0.294", "H -2.071 1.660 -0.251"], "held point 2": ["F -3.469 0.613 3.658", "Ge -3.493 -0.890 2.675", "F -3.129 -2.072 3.979", "Ge -1.627 -0.830 1.096", "O 1.239 -0.692 -0.838", "O 2.180 -1.042 0.232", "O 0.708 1.797 -0.391", "O 2.747 -0.256 -2.915", "O 1.919 2.433 -2.828", "H -4.985 -1.115 2.382", "H -1.947 0.284 0.094", "H -0.379 -0.526 1.932", "H -1.563 -2.209 0.431", "H 1.592 -1.204 0.989", "H -0.254 1.861 -0.293", "H 0.888 0.799 -0.544", "H 2.190 -0.465 -2.087", "H 3.669 -0.353 -2.632", "H 1.430 2.339 -1.979", "H 2.283 1.528 -2.962"], "intermediate 2": ["F -3.512 0.226 3.414", "Ge -3.287 -1.021 2.068", "F -3.320 -2.488 3.192", "Ge -0.903 -0.736 0.795", "O 0.870 -0.395 -0.190", "O 1.803 -1.483 0.030", "O 2.176 1.935 0.169", "O 0.683 -0.127 -2.863", "O 1.957 2.381 -2.618", "H -4.800 -1.092 1.619", "H -1.371 0.607 0.219", "H -0.196 -0.807 2.155", "H -1.155 -2.042 0.032", "H 2.218 -1.245 0.878", "H 1.712 1.058 0.089", "H 3.082 1.717 0.436", "H 0.710 -0.272 -1.878", "H -0.259 -0.081 -3.082", "H 2.099 2.326 -1.647", "H 1.492 1.539 -2.818"], "held point 3": ["F -3.512 0.226 3.414", "Ge -3.287 -1.021 2.068", "F -3.320 -2.488 3.192", "Ge -0.903 -0.736 0.795", "O 0.870 -0.395 -0.190", "O 1.803 -1.483 0.030", "O 2.176 1.935 0.169", "O 0.683 -0.127 -2.863", "O 1.957 2.381 -2.618", "H -4.800 -1.092 1.619", "H -1.371 0.607 0.219", "H -0.196 -0.807 2.155", "H -1.155 -2.042 0.032", "H 2.218 -1.245 0.878", "H 1.712 1.058 0.089", "H 3.082 1.717 0.436", "H 0.710 -0.272 -1.878", "H -0.259 -0.081 -3.082", "H 2.099 2.326 -1.647", "H 1.492 1.539 -2.818"], "intermediate 3": ["F 1.726 1.855 -0.863", "Ge 0.721 1.546 -2.457", "F -0.780 0.821 -1.457", "Ge 1.755 -2.332 -0.413", "O 0.351 -1.570 0.544", "O -0.826 -1.553 -0.301", "O -2.798 -0.576 1.552", "O -1.614 1.920 0.951", "O 0.934 0.964 1.572", "H 0.064 3.029 -2.384", "H 1.969 -1.439 -1.641", "H 2.881 -2.269 0.624", "H 1.302 -3.753 -0.768", "H -0.772 -0.664 -0.745", "H -2.485 0.348 1.427", "H -2.202 -1.079 0.962", "H -0.739 1.680 1.336", "H -1.484 1.685 0.011", "H 1.292 1.343 0.739", "H 0.707 0.045 1.311"], "saddle 2": ["F 1.325 -0.194 3.884", "Ge 0.486 -0.419 2.191", "F 1.294 1.158 1.532", "Ge -2.574 -0.255 1.118", "O -0.866 -0.611 0.424", "O -1.018 -0.871 -1.201", "O -0.463 1.731 -1.900", "O 1.614 -1.598 -1.302", "O 2.084 1.170 -1.062", "H 1.615 -1.400 1.627", "H -2.940 -1.353 2.126", "H -3.460 -0.317 -0.134", "H -2.574 1.148 1.740", "H -0.903 0.067 -1.504", "H 0.496 1.619 -1.673", "H -0.479 1.916 -2.851", "H 1.807 -1.818 -0.375", "H 0.639 -1.413 -1.304", "H 2.040 0.201 -1.232", "H 1.875 1.236 -0.104"], "intermediate 4": ["F -0.045 -1.660 2.714", "Ge -1.089 -0.476 1.642", "F -2.162 0.891 0.588", "Ge -1.281 -1.986 -0.257", "O 0.200 2.536 -0.588", "O -1.121 2.456 -1.165", "O 1.610 0.764 -2.008", "O 2.292 -0.673 0.208", "O 0.344 0.664 1.592", "H -2.077 -0.230 2.793", "H -1.040 -1.199 -1.559", "H -2.692 -2.607 -0.314", "H -0.246 -3.125 -0.162", "H -1.583 1.839 -0.524", "H 1.929 0.184 -1.268", "H 2.412 1.136 -2.405", "H 1.986 -1.591 0.154", "H 0.732 1.914 -1.164", "H 0.205 1.382 0.938", "H 1.624 -0.219 0.785"], "held point 4": ["F -1.666 -1.926 0.715", "Ge -0.266 -2.911 0.149", "F -0.521 -4.335 1.215", "Ge 1.808 -1.807 0.821", "O -0.079 1.853 -0.635", "O 1.331 1.906 -0.246", "O -0.757 4.370 -0.926", "O -0.268 -0.304 -2.120", "O -1.458 0.866 1.410", "H -0.701 -3.408 -1.235", "H 2.525 -1.344 -0.451", "H 1.409 -0.630 1.719", "H 2.625 -2.854 1.589", "H 1.361 1.350 0.551", "H -0.499 3.401 -0.798", "H -0.996 4.682 -0.042", "H -0.209 0.531 -1.553", "H -1.181 -0.606 -2.017", "H -0.935 1.248 0.645", "H -1.523 -0.083 1.210"]}, "run_times": ["search by a learned potential (OrbMol-v2) plus a model of solvation, 4 runs (12 to 20 atoms): 128 to 999 s each on 16 vCPUs (AMD EPYC, Intel Xeon).", "convergence of saddles, with the descents to their ends, by B3LYP-D4 in C-PCM water, in PySCF, 11 runs (20 atoms): 327 to 811 s each on 8 vCPUs (AMD EPYC, Intel Xeon).", "relaxation of the lowest candidates by B3LYP-D4 in C-PCM water, in PySCF, 6 runs (20 atoms): 185 to 944 s each on 8 vCPUs (AMD EPYC, Intel Xeon).", "vibrations by B3LYP-D4 in C-PCM water, in PySCF, 11 runs (20 atoms): 410 to 598 s each on 16 vCPUs (AMD EPYC, Intel Xeon).", "def2-TZVPD single points in PySCF, in four functionals in SMD water, and in ωB97M-V also in C-PCM and a vacuum, 20 runs (3 to 20 atoms): 18 to 672 s each on 4 vCPUs (AMD EPYC, Intel Xeon).", "relaxed scan of a bond by B3LYP-D4 in C-PCM water, in PySCF (20 atoms): 202 s on 8 vCPUs (Intel Xeon).", "search by a learned potential (OrbMol-v2) plus a model of solvation, 4 runs (3 to 9 atoms): 10 to 120 s each on 4 vCPUs (AMD EPYC).", "relaxation of the lowest candidates by B3LYP-D4 in C-PCM water, in PySCF, 7 runs (3 to 12 atoms): 17 to 263 s each on 4 vCPUs (AMD EPYC, Intel Xeon).", "vibrations by B3LYP-D4 in C-PCM water, in PySCF, 6 runs (3 to 12 atoms): 7 to 170 s each on 4 vCPUs (AMD EPYC).", "search by a learned potential (OrbMol-v2) plus a model of solvation, with no result as it stopped with an error: 42 s on 16 vCPUs (Intel Xeon)."]}